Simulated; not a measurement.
{"formula": "Ba2InGaO5", "space_group": "Imma", "property": "point defect", "of": {"defect": "Mg on In's site"}, "method": {"name": "HSE06 supercell at one k-point, with the atoms held where r²SCAN left them after a search in PBEsol, and corrected for its size", "program": "VASP 6.6.1, with our DFT code for the band gap and the permittivities, and pydefect 0.10.1 for the correction", "known_error": "Only two deep acceptors' levels were checked, which were 0.06 and 0.13 eV deeper than measured; it binds localised holes less deeply than our study in r²SCAN, by up to 2 eV in the widest gaps."}, "notes": ["Charges from +1 to −1 were calculated, in a supercell of 90 atoms whose images lie 12.2 Å apart. There, at one mean-value k-point, away from Γ, VASP relaxed ten defect structures with PBEsol, and then, with r²SCAN, the best at each charge that the defect held. A relaxation stops, often at its first step in the second functional, once it is predicted to gain under 4 meV more in the first or 8 meV in the second, and that gain is counted. One that runs out of steps may have up to 50 meV left. The size correction (after Kumagai and Oba) uses a static permittivity of 14.2 to 20.0 by axis.", "This Mg has no valence electron left to give once the defect's charge is −1, so at +1 the further holes are on the host's atoms. Only the nearest neighbours are listed, so longer bonds may be left out.", "The remaining notes are on the crystal's structure and ground state.", "The gap of an oxide of Zn, Cd, In or tetravalent Sn in r²SCAN is often half the real one."], "caution": "Some of these results are doubtful; see the notes after them.", "values": {"host_band_gap_eV": 2.91, "stable_charges": null, "transition_levels": [{"charges": "+1/0", "above_valence_band_eV": null, "below_conduction_band_eV": null}, {"charges": "0/-1", "above_valence_band_eV": null, "below_conduction_band_eV": null}]}, "structure": {"cell": {"a": 5.939, "b": 15.535, "c": 6.136}, "sites": [["Ba", "8h", 0, 0.1191, 0.5057], ["In", "4a", 0, 0, 0], ["Ga", "4e", 0, 0.25, 0.0651], ["O", "4c", 0.25, 0.25, 0.25], ["O", "8g", 0.25, 0.0113, 0.25], ["O", "8h", 0, 0.1459, 0.9296]], "relaxed_in": "r²SCAN", "starting_structure": "a calculated one from the Materials Project"}, "ground_state": {"method": "r²SCAN", "program": "our DFT code", "energy_above_hull_meV_per_atom": 0, "magnetic_order": "none"}, "notes_on_the_results": {"notes": ["VASP then ran HSE06 on three of the defect's structures and on the perfect cell, with the atoms held. Those are the states that were stable in r²SCAN or might become so, and the hybrid hasn't tested any other charge. The valence-band top is the perfect cell's highest level, moved by r²SCAN's step from its k-point to the true top, and the gap of 2.9 eV is HSE06's by our DFT code.", "As the Fermi level rises through the gap, the defect's charge seems to go from +1 to 0, then −1. (+1/0) isn't settled: at a charge of 0, the study in r²SCAN, with self-interaction taken out, traps its hole, and the hybrid binds it less than that study does, and by under 0.6 eV if at all, on a structure from that study. The charge of +1 may not be stable at all, since the state at a charge of 0 may lie lower. (0/−1) isn't settled: at a charge of 0, the study in r²SCAN, with self-interaction taken out, traps its hole, and the hybrid binds it less than that study does, and by under 0.6 eV if at all, on a structure from that study. Whatever that state's energy, the charges +1 and −1 cross 0.14 eV above the valence-band top and 2.77 eV below the conduction-band bottom, so the acceptor level is at least that deep.", "Counting from the valence-band top, the study from r²SCAN's energies, in the same gap, has (0/−1) at 0.51 eV. That study's energy at a charge of 0 isn't plain r²SCAN's, whose self-interaction tends to spread a carrier. The trapped hole's energy is taken from its orbital, as calculated in the same structure without that carrier.", "At a charge of −1, it has 6 O at 2.11 to 2.28 Å, where In had 6 O at 2.14 to 2.31 Å. At a charge of +1, it has 6 O at 1.95 to 2.35 Å, where In had 6 O at 2.14 to 2.31 Å, and lies 0.3 Å off the site, and one O atom has moved 0.9 Å off its site, and two O have formed a bond of 1.55 Å.", "With self-interaction taken out, the study in r²SCAN traps a hole 0.51 eV from the valence-band top, at a charge of 0. Methods can differ by half an eV or more on such a carrier, even on one structure.", "These further numbers aren't settled. A state at a charge of 0 isn't counted, since a carrier is bound less than in r²SCAN with its self-interaction taken out. If it is counted, then by HSE06's own states, at +1, 0 and −1, (+1/0) lies 0.13 eV above the valence-band top, and (0/−1) lies 0.14 eV above the valence-band top.", "No starting structure put a second hole into the first one's distortion, so a state with two may lie lower than any here, which would deepen its level or add one.", "HSE06 often makes so wide a gap too narrow, by a few tenths of an eV or, in the widest, by over 2 eV, so levels may lie further from one edge or both than is given, and one just inside the true gap may be missed.", "The remaining notes are on the crystal's structure and ground state.", "The crystal's relaxation began in space group Ima2 with 18 atoms in the primitive cell, and ended within 0.03 Å of the higher symmetry of space group Imma."]}, "run_times": {"this_property": ["Our DFT code, r²SCAN single point, 2 runs (18 atoms): 20 s (32 k-points) and 43 s (144 k-points) on 4 vCPUs (AMD EPYC).", "Our DFT code, HSE06 single point (18 atoms, 32 k-points): 62 s on 16 vCPUs (AMD EPYC).", "Our DFT code, r²SCAN single point with band energies (18 atoms, 64 k-points, bands at 4 k-points): 27 s on 4 vCPUs (AMD EPYC).", "Our DFT code, r²SCAN DFPT Γ-point phonons, permittivity and Born charges with their ground state (18 atoms, 64 k-points, further k-points of its own for the field's response): 2.1 min on 16 vCPUs (Intel Xeon).", "pydefect, finite-size charge corrections, 17 runs: 2 to 4 s each on 4 vCPUs, summing to 48 s.", "Its runs, timed or not, include those on the perfect crystal, and the semilocal search for the defect's structures."]}}